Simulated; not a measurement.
{"formula": "Hf5Ir6Zn", "space_group": "Immm", "property": "electric field gradients and quadrupole couplings", "method": {"name": "r²SCAN", "program": "dft", "known_error": "These runs use's own PAW data, which differ from the ground state's."}, "notes": ["The gradients are for atoms at rest. Vzz is the tensor's principal value of largest size. A coupling is the size of eQVzz/h, for the isotope's tabulated quadrupole moment Q (Stone, IAEA, INDC(NDS)-0833, 2021). A site's number counts its element's sites in the structure's order.", "Spin–orbit coupling is left out, which can move the gradients at and beside Hf and Ir. In our tests it moved some heavy elements' by next to nothing, and Bi's in Bi₂Se₃ by over half."], "caution": "Some of these results are doubtful; see the notes after them.", "structure": {"cell": {"a": 4.312, "b": 7.192, "c": 12.977}, "sites": [["Hf", "2a", 0, 0, 0], ["Hf", "4i", 0, 0, 0.3465], ["Hf", "4j", 0.5, 0, 0.1712], ["Ir", "4h", 0, 0.2595, 0.5], ["Ir", "8l", 0, 0.2479, 0.1675], ["Zn", "2d", 0.5, 0, 0.5]], "relaxed_in": "r²SCAN", "starting_structure": "a calculated one from the Alexandria database"}, "values": {"sites": {"Hf1": {"Vzz_1e21_V_per_m2": -8.94, "asymmetry": 0.14, "isotope": "177Hf", "quadrupole_coupling_size_MHz": 728, "highest_NQR_line_MHz": 156}, "Hf2": {"Vzz_1e21_V_per_m2": -4.97, "asymmetry": 0.41, "isotope": "177Hf", "quadrupole_coupling_size_MHz": 405, "highest_NQR_line_MHz": 85.2}, "Hf3": {"Vzz_1e21_V_per_m2": -4.62, "asymmetry": 0.42, "isotope": "177Hf", "quadrupole_coupling_size_MHz": 377, "highest_NQR_line_MHz": 79.3}, "Ir1": {"Vzz_1e21_V_per_m2": -3.65, "asymmetry": 0.65, "Vzz_axis": "along c", "isotope": "191Ir", "quadrupole_coupling_size_MHz": 72.0, "highest_NQR_line_MHz": 38.5}, "Ir2": {"Vzz_1e21_V_per_m2": 3.78, "asymmetry": 0.93, "Vzz_axis": "at 32° to its shortest bond (to Hf)", "isotope": "191Ir", "quadrupole_coupling_size_MHz": 74.5, "highest_NQR_line_MHz": 42.2}, "Zn": {"Vzz_1e21_V_per_m2": 0.86, "asymmetry": 0.06, "isotope": "67Zn", "quadrupole_coupling_size_MHz": 2.54, "highest_NQR_line_MHz": 0.761}}}, "ground_state": {"method": "r²SCAN", "program": "dft", "energy_above_hull_meV_per_atom": 50, "magnetic_order": "none"}, "notes_on_the_results": {"notes": ["At Ir1, a coarser mesh of k-points changes the gradient by 6%.", "At Ir2, a coarser mesh of k-points changes the gradient by 8%.", "By Löwdin's projections in the DFT code, Ir1's d orbitals hold 8.05 electrons, and dxy + dx²−y² − (dxz + dyz)/2 − dz² is +0.09, with z along the axis of Vzz; Ir2's d orbitals hold 8.01 electrons, and dxy + dx²−y² − (dxz + dyz)/2 − dz² is −0.07, with z along the axis of Vzz. These counts move charge from anions to cations, so they compare only between sites with like neighbours, and to about 0.03 electron. A positive imbalance makes Vzz more positive, but uneven p orbitals, which aren't counted, often outweigh it.", "The gradient at Ir1 and Ir2 is less sure than the known error says.", "At Hf1, Hf2, Hf3 and Zn, a coarser mesh of k-points may change the gradient by up to a quarter, or by 0.04 × 10²¹ V/m² where it is small.", "Where the asymmetry is near 1, Vzz's sign and axis say little."]}, "run_times": {"this_property": ["r²SCAN single point with electric field gradients (12 atoms, 960 k-points): 62 s on 4 vCPUs (Intel Xeon).", "r²SCAN single point with electric field gradients on a coarser k-mesh as a check (12 atoms, 480 k-points): 68 s on 4 vCPUs (Intel Xeon).", "r²SCAN single point (12 atoms, 480 k-points): 17 s on 16 vCPUs (AMD EPYC).", "Together these used 13 vCPU-minutes."]}}